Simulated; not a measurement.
{"formula": "Cs3Rb4Au5O2", "space_group": "Immm", "property": "Mössbauer parameters", "of": {"nucleus": "197Au"}, "method": {"name": "r²SCAN", "program": "dft", "known_error": "Those of linear gold(I) were 11 to 38% too small, and those of square-planar gold(III) up to 1.9 mm/s off, most of all where the measured one is near zero."}, "notes": ["Spin–orbit coupling is left out, which can move the gradients at and beside Au. In our tests it moved some heavy elements' by next to nothing, and Bi's in Bi₂Se₃ by over half.", "Where the asymmetry is near 1, the signs and Vzz's axis say little.", "The line was fitted to shifts from −1.47 to +2.45 mm/s, so one outside that range may be further off.", "The remaining notes are on the crystal's structure and ground state.", "In an intermetallic compound, boride, carbide or silicide of a transition metal, the gap in r²SCAN can be too wide as well as too narrow."], "structure": {"cell": {"a": 5.938, "b": 9.626, "c": 16.432}, "sites": [["Cs", "2a", 0, 0, 0], ["Cs", "4h", 0, 0.2105, 0.5], ["Rb", "8l", 0, 0.2863, 0.1685], ["Au", "2d", 0.5, 0, 0.5], ["Au", "4i", 0, 0, 0.2982], ["Au", "4j", 0.5, 0, 0.1554], ["O", "4g", 0, 0.2914, 0]], "relaxed_in": "r²SCAN", "starting_structure": "a calculated one, made by putting other elements into a structure from the Materials Project or the Crystallography Open Database and relaxing it with the learned potential PET-OMat"}, "values": {"sites": {"Au1": {"isomer_shift_mm_per_s": null, "quadrupole_splitting_mm_per_s": -6.45, "Vzz_1e21_V_per_m2": -60.8, "asymmetry": 0.02, "Vzz_axis": "along b (towards a neighbouring O)"}, "Au2": {"isomer_shift_mm_per_s": null, "quadrupole_splitting_mm_per_s": 0.63, "Vzz_1e21_V_per_m2": 5.97, "asymmetry": 0.1, "Vzz_axis": "along b"}, "Au3": {"isomer_shift_mm_per_s": null, "quadrupole_splitting_mm_per_s": -0.5, "Vzz_1e21_V_per_m2": -4.19, "asymmetry": 0.86, "Vzz_axis": "along a"}}}, "ground_state": {"method": "r²SCAN", "program": "dft", "energy_above_hull_meV_per_atom": 22, "magnetic_order": "none"}, "notes_on_the_results": {"notes": ["The parameters are for atoms at rest. Velocities are for the γ ray of 77.3 keV. The splitting has the sign of eQVzz, for the ground level's tabulated quadrupole moment Q of +547 mb (Stone, IAEA, INDC(NDS)-0833, 2021). A site's number counts its element's sites in the structure's order.", "At Au1 the isomer shift comes out as +4.73 mm/s.", "At Au2 the isomer shift comes out as +7.89 mm/s.", "At Au3 the isomer shift comes out as +7.66 mm/s.", "By Löwdin's projections in the DFT code, Au1's d orbitals hold 9.48 electrons, and dxy + dx²−y² − (dxz + dyz)/2 − dz² is +0.42, with z along the axis of Vzz; Au2's d orbitals hold 9.92 electrons, and dxy + dx²−y² − (dxz + dyz)/2 − dz² is 0.00, with z along the axis of Vzz; Au3's d orbitals hold 9.90 electrons, and dxy + dx²−y² − (dxz + dyz)/2 − dz² is 0.00, with z along the axis of Vzz. These counts move charge from anions to cations, so they compare only between sites with like neighbours, and to about 0.03 electron. A positive imbalance makes Vzz more positive, but uneven p orbitals, which aren't counted, often outweigh it.", "The isomer shift is against a source in Pt, from the density at the nucleus by a straight line that is fitted to the measured shifts of 12 sites. It misses those by nearly a fifth of their range, so the shift isn't given as a value."]}, "run_times": {"this_property": ["r²SCAN single point with electric field gradients (14 atoms, 96 k-points): 49 s on 4 vCPUs (Intel Xeon).", "r²SCAN single point (14 atoms, 96 k-points): 50 s on 4 vCPUs (Intel Xeon).", "Together these used 6.6 vCPU-minutes."]}}